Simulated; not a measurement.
{"formula": "La4P3Te", "space_group": "P6_3/mmc", "property": "plasma frequency and Fermi velocity", "method": {"name": "r²SCAN+rVV10", "program": "The DFT code and BoltzTraP2 26.3.1", "known_error": "In our tests on 28 metals, its plasma frequencies missed the measured ones by 13% in the median and were mostly too high, most of all in the magnets Fe and FeSn, at 1.7 and 2.6 times the measured."}, "notes": ["BoltzTraP2 interpolated the bands from 676 irreducible k-points. The sums over the Fermi surface are at 300 K, without spin–orbit coupling. The plasma frequency is Drude's, unscreened. All electrons are taken to have one mean free path λ, which isn't calculated. Correlations that make electrons heavier are left out."], "structure": {"cell": {"a": 4.319, "c": 28.902}, "sites": [["La", "4e", 0, 0, 0.174], ["La", "4f", "1/3", "2/3", 0.0579], ["P", "2a", 0, 0, 0], ["P", "4f", "1/3", "2/3", 0.6207], ["Te", "2c", "1/3", "2/3", 0.25]], "relaxed_in": "r²SCAN+rVV10", "starting_structure": "a calculated one from the Alexandria database"}, "values": {"plasma_frequency_eV": 2.46, "rms_fermi_velocity_1e5_m_per_s": 5.26, "resistivity_times_mean_free_path_1e-16_ohm_m2": 44.5, "lowest_plasma_frequency_eV": 0.8, "highest_plasma_frequency_eV": 2.96, "resistivity_times_mean_free_path_along_best_axis_1e-16_ohm_m2": 31.5, "resistivity_times_mean_free_path_along_worst_axis_1e-16_ohm_m2": 258}, "ground_state": {"method": "r²SCAN+rVV10", "program": "dft", "energy_above_hull_meV_per_atom": 7, "magnetic_order": "none"}, "notes_on_the_results": {"notes": ["The plasma frequency is 2.96 eV in the ab plane and 0.80 along c, with a root mean square of 2.46. On their own k-mesh, these sums have 0.24 states per eV and atom at the Fermi level.", "The resistivity times λ is 31.5 × 10⁻¹⁶ Ω m² in the ab plane and 258 along c, with a harmonic mean of 44.5."]}, "run_times": {"this_property": ["r²SCAN+rVV10 single point with band energies, 9 runs (16 atoms, 162 k-points): from 13 s (bands at 32 k-points) to 70 s (bands at 676 k-points) on 16 vCPUs (AMD EPYC), summing to 5.9 min.", "BoltzTraP2, band interpolation and Boltzmann transport, 5 runs (16 atoms, 4 bands): from 3 s (273 irreducible k-points) to 10 s (676 irreducible k-points) on 4 vCPUs (AMD EPYC), summing to 25 s.", "Together these used 96 vCPU-minutes."]}}